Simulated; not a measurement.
{"formula": "Ac3SbN2", "space_group": "Cmcm", "property": "effective masses", "method": {"name": "r²SCAN+rVV10 without spin–orbit coupling or phonons, as the bare bands' conductivity masses, averaged over each edge's carriers at 300 K", "program": "The DFT code and BoltzTraP2 26.3.1", "known_error": "In our tests against HSE06 with spin–orbit coupling, r²SCAN's mean masses were 8% off for the electrons of 12 semiconductors and 13% off for the holes of nine, which were mostly too light."}, "notes": ["A carrier's mass is the harmonic mean over directions.", "The distance to the next band is the least at one k-point, among the states within 0.1 eV of the edge.", "Spin–orbit coupling on its heavy atoms can change the masses markedly.", "Coordinates of k are in the reciprocal axes of the conventional cell.", "The remaining notes are on the crystal's structure and ground state.", "The gap in r²SCAN+rVV10 is typically 20 to 30% too narrow, by our tests.", "With spin–orbit coupling a gap in r²SCAN+rVV10 is usually too narrow, so it needn't be nearer the real one than the gap without."], "structure": {"cell": {"a": 9.869, "b": 11.754, "c": 6.148}, "sites": [["Ac", "4c", 0, 0.1015, 0.25], ["Ac", "8g", 0.2163, 0.3944, 0.25], ["Sb", "4c", 0, 0.6813, 0.25], ["N", "8e", 0.1592, 0, 0]], "relaxed_in": "r²SCAN+rVV10", "starting_structure": "a calculated one from the Alexandria database"}, "values": {"electron_mass_mₑ": 0.49, "electron_masses_by_direction_mₑ": {"along c": 0.41, "along b": 0.44, "along a": 0.74}, "electron_density_of_states_mass_mₑ": 0.48, "effective_density_of_conduction_states_at_300_K_per_cm3": 8.5e+18, "conduction_bottom_at": "Γ", "distance_to_the_next_conduction_band_eV": 0.15, "hole_mass_mₑ": 0.5, "hole_masses_by_direction_mₑ": {"along b": 0.37, "along c": 0.61, "along a": 0.63}, "hole_density_of_states_mass_mₑ": 1.1, "effective_density_of_valence_states_at_300_K_per_cm3": 3e+19, "valence_top_at": "zone-boundary point k = (0.5, 0.5, 0)", "distance_to_the_next_valence_band_eV": 0.11}, "ground_state": {"method": "r²SCAN+rVV10", "program": "dft", "energy_above_hull_meV_per_atom": 32, "magnetic_order": "none"}, "run_times": {"this_property": ["r²SCAN+rVV10 single point with band energies, 6 runs (12 atoms, 32 k-points): from 22 s (bands at 39 k-points) to 81 s (bands at 320 k-points) on 16 vCPUs (Intel Xeon), summing to 6.2 min.", "BoltzTraP2, band interpolation and Boltzmann transport (12 atoms, 8 bands, 739 irreducible k-points): 27 s on 4 vCPUs (AMD EPYC).", "Together these used 1.7 vCPU-hours."]}}